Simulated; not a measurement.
{"formula": "PrMgSn", "space_group": "Pnma", "property": "electron–phonon coupling and superconductivity", "method": {"name": "An attempt at harmonic phonons and their coupling to the electrons by linear response in r²SCAN, without spin–orbit coupling, and then at the isotropic Eliashberg equations, with an assumed μ* of 0.13, the conventional value (arXiv:cond-mat/9604124), which we take at the phonons' root mean square energy", "program": "our DFT code", "known_error": "In our tests on 39 superconductors it gave 0.3 to 5.5 times the measured transition temperature, and typically 1.3 times, on 20 its λ was typically 1.5 times the value inferred from experiment, and a few metals that hardly superconduct, or don't, got transitions of up to 12 K, but no crystal in those tests has 4f moments."}, "notes": ["Our DFT code relaxed the crystal again in r²SCAN, where its volume is the same. Linear response gave its harmonic phonons and their coupling to the electrons, on a mesh that stands for a supercell 12 Å wide. The electrons' smearing of 0.4 eV, with which the phonons were calculated, can hide a weak charge-density wave. For the sums over the Fermi surface, the phonons and their coupling were interpolated onto a much denser mesh.", "The 4f moments of Pr, which would break the pairs and could remove any transition, are left out.", "The remaining notes are on the crystal's structure and ground state.", "A real form can lie above another if it is made at high pressure or temperature. DFT can also misrank two forms, as r²SCAN puts rutile above anatase, and hcp Co above bcc.", "Pr is calculated as trivalent, with its 4f electrons held in the core, so their moment and levels are left out. Its PAW file is pslibrary's, regenerated with an added f projector that was set by agreement with VASP.", "The ground state's values with spin–orbit coupling are our DFT code's without it, plus the changes that VASP finds in r²SCAN, since our DFT code can't add it with our PAW files that hold 4f electrons in the core.", "r²SCAN can give a metal moments that are too large, or that the real one lacks, and can choose the wrong order."], "caution": "Some of these results are doubtful; see the notes after them.", "structure": {"cell": {"a": 7.833, "b": 4.631, "c": 9.085}, "sites": [["Pr", "4c", 0.0197, 0.25, 0.178], ["Mg", "4c", 0.1526, 0.25, 0.5656], ["Sn", "4c", 0.2746, 0.25, 0.8832]], "relaxed_in": "r²SCAN", "starting_structure": "a calculated one from the Materials Project"}, "values": {"electron_phonon_coupling_lambda": null, "superconducting_temperature_without_4f_moments_K": null}, "ground_state": {"method": "r²SCAN", "program": "our DFT code", "energy_above_hull_meV_per_atom": 22, "magnetic_order_without_4f_moments": "ferromagnetic"}, "notes_on_the_results": {"notes": ["No value is given. The ground state has moments, which a run in PBEsol didn't keep, and this calculation is of the crystal without them.", "The run's numbers follow all the same. They may be far off.", "Coupling: λ = 0.40, with 0.74 states per eV per atom at r²SCAN's Fermi level. The density of states is averaged over much less than 0.1 eV, and a mean over that range differs from it. The phonons that couple have a logarithmic mean of 11.9 meV and a root mean square of 14.8 meV, so λ⟨ω²⟩ = 88 meV². That product goes inversely as the mass of the atoms that move, so it weighs light atoms most, and compares the strength of scattering only between crystals of like masses. The highest phonon is 28.6 meV.", "Phonons under 11.2 meV give half of λ. By wavevector, the 43% of the zone that couples most strongly gives half. The three lowest of the 36 branches give 14%. By the atoms that move, Pr gives 0.16, Mg gives 0.09 and Sn gives 0.15.", "Transition: the isotropic Eliashberg equations give 0.22 K with an assumed repulsion of μ* = 0.13 at the phonons' root mean square energy, 0.51 K with 0.10 and none down to 0.1 K with 0.16. McMillan's formula gives 0.25 K, and Allen and Dynes's 0.25 K.", "The anisotropic equations, which let the gap vary over the Fermi surface as it can in a clean crystal, and follow the density of states away from the Fermi level, give 0.26 K. At a quarter of that temperature, the middle 90% of the states at the Fermi level have gaps of 0.029 to 0.052 meV, a spread of 61% of their mean. With a transition under 1 K, that spread is unsure, and isn't among the values.", "The coupling makes the electrons 1 + λ = 1.40 times as heavy, and with that their heat capacity over the temperature is γ = 7.34 mJ/(mol K²) per formula unit. The bands alone give a plasma energy of E = 2.2 eV and a Fermi speed of v = 0.26 × 10⁶ m/s, in the mean over directions. Without defects, the London penetration depth is then ħc√(1 + λ)/E = 105 nm. Mitrović's fit gives a superconducting gap of Δ = 0.0329 meV for the isotropic transition, and so a coherence length of ħv/(πΔ(1 + λ)) = 1200 nm.", "With an eighth of the points on the mesh for the Fermi surface, λ comes out within 1%, and the transition within 0.1 K. The full mesh's density of states is within 3% of the converged one. The phonons' own mesh wasn't refined. At q = (0, 0, 0.5), q = (0, 0.5, 0.5), q = (0.5, 0, 0), q = (0.5, 0, 0.5), q = (0.5, 0.5, 0) and q = (0.5, 0.5, 0.5) in the reciprocal axes of the cell that is given, where a distortion would double the primitive cell, the phonons are merely interpolated, so an instability there could be missed.", "The remaining notes are on the crystal's structure and ground state.", "The crystal lies 22 meV per atom above another structure of this formula, one from the Materials Project in space group I4/mmm."]}, "run_times": {"this_property": ["Our DFT code, r²SCAN single point (12 atoms, 45 k-points): 10 s on 4 vCPUs (Intel Xeon).", "Our DFT code, r²SCAN single point (12 atoms, 280 k-points): 14 s on 16 vCPUs (Intel Xeon).", "Our DFT code, r²SCAN relaxation (12 atoms, 112 k-points, 6 steps): 22 s on 16 vCPUs (Intel Xeon).", "Our DFT code, r²SCAN DFPT electron–phonon coupling with its ground state, Boltzmann resistivity and Eliashberg equations (12 atoms, 108 k-points, 4-point q-mesh, 2,048-point fine k- and q-mesh): 73 min on 60 vCPUs (AMD EPYC).", "Together these used 73 vCPU-hours."]}}